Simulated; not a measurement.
{"formula": "HfIn3", "space_group": "I4/mmm", "property": "electric field gradients and quadrupole couplings", "method": {"name": "r²SCAN", "program": "dft", "known_error": "In our tests on 74 crystals, 83 quadrupole couplings of various elements lay typically 10% from the measured ones, and within 25% four times in five, though small ones can be far off."}, "notes": ["The gradients are for atoms at rest. Vzz is the tensor's principal value of largest size. A coupling is the size of eQVzz/h, for the isotope's tabulated quadrupole moment Q (Stone, IAEA, INDC(NDS)-0833, 2021). A site's number counts its element's sites in the structure's order.", "Spin–orbit coupling is left out, which can move the gradients at and beside Hf and In. In our tests it moved some heavy elements' by next to nothing, and Bi's in Bi₂Se₃ by over half."], "caution": "Some of these results are doubtful; see the notes after them.", "values": {"sites": {"Hf": {"Vzz_1e21_V_per_m2": -5.7, "asymmetry": 0.0, "isotope": "177Hf", "quadrupole_coupling_size_MHz": 464, "highest_NQR_line_MHz": 99.5}, "In1": {"Vzz_1e21_V_per_m2": 20.1, "asymmetry": 0.0, "Vzz_axis": "along c", "isotope": "115In", "quadrupole_coupling_size_MHz": 376, "highest_NQR_line_MHz": 62.6}, "In2": {"Vzz_1e21_V_per_m2": -4.87, "asymmetry": 0.0, "Vzz_axis": "along c", "isotope": "115In", "quadrupole_coupling_size_MHz": 90.9, "highest_NQR_line_MHz": 15.2}}}, "structure": {"cell": {"a": 4.243, "c": 9.794}, "sites": [["Hf", "2a", 0, 0, 0], ["In", "2b", 0, 0, 0.5], ["In", "4d", 0, 0.5, 0.25]], "relaxed_in": "r²SCAN", "starting_structure": "a calculated one from the Alexandria database"}, "ground_state": {"method": "r²SCAN", "program": "dft", "energy_above_hull_meV_per_atom": 41, "magnetic_order": "none"}, "notes_on_the_results": {"notes": ["By Löwdin's projections, In1's p orbital along the axis of Vzz holds 0.49 electrons, and the two across it 0.76 each on average; In2's p orbital along the axis of Vzz holds 0.78 electrons, and the two across it 0.68 each on average. These counts move charge from anions to cations, so they compare only between sites with like neighbours, and to about 0.03 electron. In our tests such counts followed large changes of a gradient, but not always those of about 10%.", "At Hf, a coarser mesh of k-points may change the gradient by up to a quarter, or by 0.04 × 10²¹ V/m² where it is small.", "The remaining notes are on the crystal's structure and ground state.", "Learned potentials relaxed some other structures of this formula and put them higher, and DFT didn't calculate them, so one may still be lower."]}, "run_times": {"this_property": ["r²SCAN single point with electric field gradients (4 atoms, 12,348 k-points): 22 s on 16 vCPUs (AMD EPYC).", "r²SCAN single point with electric field gradients (4 atoms, 4,500 k-points): 26 s on 4 vCPUs (AMD EPYC).", "r²SCAN single point (4 atoms, 3,087 k-points): 24 s on 4 vCPUs (AMD EPYC).", "Together these used 9.2 vCPU-minutes."]}}